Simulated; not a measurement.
{"formula": "Sb2Se3", "space_group": "Pnma", "property": "a dopant's or impurity's charge states, levels and formation energy", "of": {"defect": "B on Sb's site", "site": ["Sb", "4c", 0.0304, 0.25, 0.171]}, "series": ["Guests on Sb's site in Sb2Se3 (Pnma)", "B on Sb's site in different crystals"], "results": {"r²SCAN+rVV10": {"method": {"name": "r²SCAN+rVV10 supercell at one k-point, searched from several starting structures in PBEsol, corrected for its size, and set against HSE06's band edges, with the energies of the states that are stable or nearly so from a larger supercell of 120 atoms at four k-points", "program": "VASP 6.6.1 for the supercells and the alignment of the band edges, and our DFT code for the host's permittivities, gap in HSE06 and competing phases, with our own scripts for the search, the relaxations and the size correction", "known_error": "As it's run here, against 16 measured levels of s and p elements on a site (12 in Si or Ge), this method was 0.09 eV off on average, or 7% of the gap (34% at worst), where guessing mid-gap is 31% off. That passed our mark. It gave no value for 2 more. The tests of the method as it's run here weren't blind: the calculation, and our rules for which values count, were refined after results on those cases had been seen, though nothing was fitted to them. Formation energies were checked only for 8 interstitial 3d metals in Si, and were 0.43 eV (16%) from measured ones on average, and mostly too low.", "formation_energies": "They are VASP's, all raised by 0.01 eV, which is our DFT code's difference from it on single points at a charge of 0, each with its own elements. That is because VASP's PAW files here are lighter."}, "values": {"host_band_gap_in_HSE06_eV": 1.41, "stable_charges": [0, -2], "further_charges_may_be_stable": true, "transition_levels": [{"charges": "0/-2", "above_valence_band_eV": 1.24, "below_conduction_band_eV": 0.17}], "formation_energy_with_fermi_level_at_valence_band_top_eV": {"0": 0.91, "-1": 2.54, "-2": 3.39}, "formation_energy_with_fermi_level_in_mid_gap_eV": 0.91, "growth_for_these_energies": {"favours_the_defect": "most", "chemical_potentials_from_elements_at_0_K_eV": {"B": -0.44, "Sb": -0.67}, "in_equilibrium_with": ["solid BSe₂ from the Materials Project", "solid BSe from our own calculations"]}}, "bader_charges": {"method": "Bader's partition of r²SCAN+rVV10's density in our DFT code, on VASP's structures and spins, in units of e. They are usually much smaller than formal charges.", "by_the_cell's_charge": {"0": {"guest": 0.91, "atom_that_it_replaces": 1.01, "nearest_neighbours": [{"element": "Se", "count": 3, "mean_charge": -0.69, "in_the_perfect_crystal": -0.67}]}, "−2": {"guest": 0.92, "atom_that_it_replaces": 1.01, "nearest_neighbours": [{"element": "Se", "count": 3, "mean_charge": -0.74, "in_the_perfect_crystal": -0.68}]}}}, "second_code": {"method": "Our DFT code repeated the stable states in r²SCAN+rVV10 as single points on VASP's structures and spins, with its own PAW files and its own energies of the elements. It then searched each for a lower electronic state, with the spin free and the atoms held. The structures, the band edges, any change in a larger supercell and any hydrogen-like estimate are taken from the first calculation, so those aren't checked.", "levels_above_valence_band": {"(0/−2)": {"VASP_eV": 1.24, "dft_eV": 1.25, "difference_as_percent_of_the_gap": 1.0}}, "formation_energy_from_the_elements_in_mid_gap": {"VASP_eV": 1.13, "dft_eV": 1.15, "difference_as_percent": 1.2}, "search_by_charge": {"0": "It found no state more than 0.05 eV lower.", "−2": "It found no state more than 0.05 eV lower."}}}, "HSE06": {"method": {"name": "HSE06 supercell at one k-point, with the atoms relaxed from where r²SCAN+rVV10 left them after a search in PBEsol, and corrected for its size, with r²SCAN+rVV10's changes of energy in a larger supercell of 120 atoms at four k-points", "program": "Our DFT code, after the semilocal runs in VASP 6.6.1, with our own scripts for the search, the relaxations and the size correction", "known_error": "As it's run here, against 18 measured levels of s and p elements on a site (13 in Si or Ge), this method was 0.08 eV off on average, or 9% of the gap (36% at worst), and mostly too high, where guessing mid-gap is 32% off. That passed our mark. The tests of the method as it's run here weren't blind: the calculation, and our rules for which values count, were refined after results on those cases had been seen, though nothing was fitted to them."}, "values": {"host_band_gap_eV": 1.44, "stable_charges": [0, -2], "further_charges_may_be_stable": true, "transition_levels": [{"charges": "0/-2", "above_valence_band_eV": 1.32, "below_conduction_band_eV": 0.12}]}}, "DD-RSH-CAM": {"method": {"name": "DD-RSH-CAM supercell at one k-point, with the atoms relaxed from where r²SCAN+rVV10 left them after a search in PBEsol, and corrected for its size, with r²SCAN+rVV10's changes of energy in a larger supercell of 120 atoms at four k-points", "program": "Our DFT code, after the semilocal runs in VASP 6.6.1, with our own scripts for the search, the relaxations and the size correction", "known_error": "As it's run here, against 16 measured levels of s and p elements on a site (13 in Si or Ge), this method was 0.10 eV off on average, or 10% of the gap (42% at worst), and mostly too high, where guessing mid-gap is 31% off. That passed our mark. It gave no value for 2 more. The tests of the method as it's run here weren't blind: the calculation, and our rules for which values count, were refined after results on those cases had been seen, though nothing was fitted to them."}, "values": {"host_band_gap_eV": 1.37, "stable_charges": [0, -2], "further_charges_may_be_stable": true, "transition_levels": [{"charges": "0/-2", "above_valence_band_eV": 1.28, "below_conduction_band_eV": 0.09}]}}}, "agreement": "The functionals r²SCAN+rVV10, HSE06 and DD-RSH-CAM agree that this defect can turn negative (an acceptor level), and that it is stable at a charge of 0 and −2. A level counts here however deep it is, and needn't dope the crystal. Further charges may be stable in each. The one level that can be compared is (0/−2): r²SCAN+rVV10, HSE06 and DD-RSH-CAM put it 88%, 92% and 93% of the way up their gaps, and differ by 5% of the gap. These results aren't independent: the hybrids start from r²SCAN+rVV10's structures and spins, or from each other's, and try no other charge, and r²SCAN+rVV10 takes HSE06's band edges.", "formation_energy_from_the_elements_in_mid_gap": {"about": "The guest comes from its element at 0 K, and any atom that it replaces returns to its own, so no compound limits their chemical potentials. The Fermi level is in the middle of HSE06's gap, and each method has its own lowest charge there. The elements have r²SCAN's structures and magnetic orders in each method, but for weak moments and moves worth under 0.05 eV, and any change that r²SCAN found in a larger supercell is added in each. Unless it's noted otherwise, the r²SCAN and rev-vdW-DF2 values are VASP's, shifted by our DFT code's difference from it on single points in r²SCAN. The HSE06 value comes from the same code and supercells as its levels, with no dispersion forces. The rev-vdW-DF2 value comes from single points in VASP on r²SCAN's structures and spins, at each charge within 0.5 eV of the lowest in r²SCAN. HSE06's and rev-vdW-DF2's formation energies haven't been checked against measurements.", "r²SCAN+rVV10": {"program": "VASP, shifted towards our DFT code", "charge": 0, "energy_eV": 1.15}, "HSE06": {"program": "our DFT code", "charge": 0, "energy_eV": 1.04, "by_charge_with_fermi_level_at_valence_band_top_eV": {"0": 1.04, "−2": 3.68}}, "rev-vdW-DF2": {"program": "VASP, shifted towards our DFT code", "charge": 0, "energy_eV": 1.28}, "agreement": {"on_the_sign": "they agree", "spread_eV": 0.24, "spread_as_percent_of_the_mean_size": 21}}, "explaining_quantities": {"about": "These are for the first supercell, and the charges that came out stable, except those whose energy is only an estimate. Each functional relaxes from the last one's structure, and stops once it's predicted to gain under 8 meV more (16 in r²SCAN, after its first step), so distances may be a few hundredths of an Å off its own minimum, or still the last one's. One k-point can split bonds that should be equal, by as much as 6% for a soft centre in a narrow gap, and so a splitting of that size doesn't show a real distortion. A guest's move off its site may be false too. Orbitals are Kohn–Sham ones at the supercell's one k-point, which misses the band edges, and count from that functional's own valence-band top with no correction for the cell's charge, so they aren't transition levels. The nearest atoms needn't all be bonded.", "host_band_edges_on_r²SCAN+rVV10's_structure_with_the_mean_potentials_aligned": {"r²SCAN+rVV10": {"valence_band_top_eV": 0.0, "conduction_band_bottom_eV": 1.09}, "HSE06": {"valence_band_top_eV": -0.2, "conduction_band_bottom_eV": 1.21}}, "host_static_permittivity_in_r²SCAN_principal_values": [12.8, 101.4, 108.6], "r²SCAN+rVV10": {"moments_and_shares": "within VASP's atomic spheres", "nearest_atoms_of_the_replaced_atom_Å": {"Se": [2.67, 2.68, 2.69, 3.2, 3.22, 3.25]}, "by_charge": {"0": {"nearest_atoms_Å": {"Se": [1.96, 1.96, 1.97, 3.94, 3.97], "Sb": [3.44]}, "guest_off_its_site_Å": 1.31, "largest_move_of_a_host_atom_Å": 0.37, "the_cell's_moment_μB": 0, "highest_filled_orbital": {"eV": -0.1, "percent_on_the_guest": 0}, "lowest_empty_orbital": {"eV": 1.31, "percent_on_the_guest": 4}}, "-2": {"nearest_atoms_Å": {"Se": [1.93, 1.93, 2.01], "Sb": [3.31, 3.31, 3.47]}, "guest_off_its_site_Å": 1.77, "largest_move_of_a_host_atom_Å": 0.97, "the_cell's_moment_μB": 0, "highest_filled_orbital": {"eV": 0.24, "percent_on_the_guest": 0}, "lowest_empty_orbital": {"eV": 1.41, "percent_on_the_guest": 0}}}}, "HSE06": {"moments_and_shares": "Hirshfeld's and Voronoi's, in our DFT code", "nearest_atoms_of_the_replaced_atom_Å": {"Se": [2.64, 2.66, 2.67, 3.21, 3.25, 3.26]}, "by_charge": {"0": {"nearest_atoms_Å": {"Se": [1.95, 1.96, 1.97, 3.93, 3.96], "Sb": [3.47]}, "guest_off_its_site_Å": 1.27, "largest_move_of_a_host_atom_Å": 0.38, "the_cell's_moment_μB": 0, "highest_filled_orbital": {"eV": -0.13, "percent_on_the_guest": 0}, "lowest_empty_orbital": {"eV": 1.74, "percent_on_the_guest": 4}}, "-2": {"nearest_atoms_Å": {"Se": [1.91, 1.92, 2.02], "Sb": [3.32, 3.33, 3.46]}, "guest_off_its_site_Å": 1.78, "largest_move_of_a_host_atom_Å": 1.02, "the_cell's_moment_μB": 0, "highest_filled_orbital": {"eV": 0.28, "percent_on_the_guest": 1}, "lowest_empty_orbital": {"eV": 1.8, "percent_on_the_guest": 0}}}}, "DD-RSH-CAM": {"moments_and_shares": "Hirshfeld's and Voronoi's, in our DFT code", "nearest_atoms_of_the_replaced_atom_Å": {"Se": [2.66, 2.67, 2.68, 3.2, 3.25, 3.25]}, "by_charge": {"0": {"nearest_atoms_Å": {"Se": [1.96, 1.96, 1.97, 3.94, 3.97], "Sb": [3.45]}, "guest_off_its_site_Å": 1.3, "largest_move_of_a_host_atom_Å": 0.37, "the_cell's_moment_μB": 0, "highest_filled_orbital": {"eV": -0.13, "percent_on_the_guest": 0}, "lowest_empty_orbital": {"eV": 1.66, "percent_on_the_guest": 4}}, "-2": {"nearest_atoms_Å": {"Se": [1.92, 1.92, 2.02], "Sb": [3.32, 3.33, 3.47]}, "guest_off_its_site_Å": 1.78, "largest_move_of_a_host_atom_Å": 1.01, "the_cell's_moment_μB": 0, "highest_filled_orbital": {"eV": 0.27, "percent_on_the_guest": 1}, "lowest_empty_orbital": {"eV": 1.73, "percent_on_the_guest": 0}}}}}, "structure": {"host": {"relaxed_in": "r²SCAN+rVV10", "relaxed_by": "our DFT code", "cell": {"a": 12.011, "b": 3.989, "c": 11.609}, "sites": [["Sb", "4c", 0.0304, 0.25, 0.171], ["Sb", "4c", 0.3552, 0.25, 0.9615], ["Se", "4c", 0.0531, 0.25, 0.6286], ["Se", "4c", 0.2104, 0.25, 0.3061], ["Se", "4c", 0.3721, 0.25, 0.5542]], "starting_structure": "a measured one from the Crystallography Open Database"}, "defect_in_r²SCAN+rVV10": {"supercell_vectors_Å": [[0.0, 0.0, -11.609], [0.0, -11.966, 0.0], [-12.011, 0.0, 0.0]], "the_16_nearest_atoms_from_the_guest_by_charge_Å": {"0": [["Se", 0.89, 0.02, 1.75], ["Se", -0.26, -1.66, -1.02], ["Se", -0.21, 1.67, -1.03], ["Sb", 2.64, 0.05, -2.22], ["Se", -2.28, -1.94, 2.56], ["Se", -2.28, 2.02, 2.55], ["Sb", -1.23, 3.91, 0.34], ["Se", -3.29, 0.06, -2.47], ["Sb", 0.09, -1.99, 3.62], ["Sb", -1.24, -3.94, 0.35], ["Sb", 0.08, 2.05, 3.64], ["Se", 3.73, -1.93, -0.24], ["Se", 3.73, 2.06, -0.25], ["Se", 0.95, -3.92, 1.82], ["Se", 0.95, 3.98, 1.83], ["Sb", -2.05, -1.87, -3.78]], "-2": [["Se", 0.85, -1.71, 0.28], ["Se", 0.83, 1.73, 0.22], ["Se", -1.87, -0.02, -0.75], ["Sb", -0.93, 2.04, -2.43], ["Sb", -0.9, -2.05, -2.44], ["Sb", 3.41, -0.04, -0.62], ["Se", 1.81, 0.01, 3.23], ["Se", 2.85, 1.98, -2.53], ["Se", 2.84, -2.01, -2.52], ["Se", -0.02, 0.0, -4.47], ["Se", -4.15, 0.01, 2.01], ["Se", -1.3, -1.97, 4.07], ["Se", -2.3, -4.0, -1.02], ["Sb", -0.95, 4.48, 1.21], ["Se", -1.32, 1.97, 4.11], ["Se", -2.31, 4.05, -1.05]]}}}, "notes": {"on all the methods": ["Charges from 0 to −2 were calculated, in a supercell of 60 atoms whose images lie 11.6 Å apart. There, at one mean-value k-point, away from Γ, VASP relaxed 78 defect structures with PBEsol, and then, with r²SCAN+rVV10, the best at each charge that the defect held. A relaxation stops, often at its first step in the second functional, once it is predicted to gain under 4 meV more in the first or 8 meV in the second (16 after its first step), and that gain is counted. One that runs out of steps may have up to 50 meV left. The size correction (after Kumagai and Oba) uses a static permittivity of 13 to 109 by axis. Of the structures in PBEsol, 36 began from random distortions on the reported site, at charges of 0, −1 and −2, and two of these came to no usable end. Where PBEsol left other forms near the best there, the lowest few were relaxed in r²SCAN+rVV10 too. Last, two in PBEsol began from the best structure of a nearby charge. That stage, with its finds carried to nearby charges, lowered the first supercell's own state by 0.06 eV at −1 and 0.11 eV at −2. Since the first supercell's size can decide between close structures, one more of them, at a charge of −2, was relaxed in r²SCAN+rVV10 in a larger one too. No clearly lower state came of that. Each of two sites of Sb had its own search through the charges. The numbers here are for the site Sb1, on which the defect costs least in r²SCAN+rVV10, to within 0.05 eV, at a charge of 0.", "No run was made at a positive charge, since the search stops where PBEsol shows no level of the defect's own for more holes, so such a state isn't ruled out. That near the conduction-band bottom, and at so high a charge, (0/−2) may not lie in the gap at all, given the error of the correction for the cell's size. No sure result came of the search for a distortion that traps a hole at a charge of −2, so a lower state at a charge of −1 may have been missed.", "The levels on the other site are only for information, and are from r²SCAN+rVV10's energies in the first supercell, counted from HSE06's valence-band top. On Sb2 it costs 0.04 eV more in mid-gap, and has no level in the gap.", "Only the nearest neighbours are listed, so longer bonds may be left out.", "An element's sites are numbered in the order in which the structure lists them.", "Every value leaves out spin–orbit coupling, which in r²SCAN+rVV10 narrows the host's gap by 0.09 eV (8%).", "The host was relaxed with its symmetry kept. On a coarser k-mesh that both codes took, VASP's gap with the supercell's PAW files differs from our DFT code's in HSE06 by −0.030 eV (−2.1%), and in DD-RSH-CAM by −0.054 eV (−4.0%). The conduction-band bottom is set by our DFT code's gap, so depths below it from VASP's cells would change by as much against VASP's own.", "DD-RSH-CAM's share of exact exchange comes from the electronic permittivity in r²SCAN, and wasn't made self-consistent. Fitted to the screening in the random-phase approximation on r²SCAN's bands, its inverse range is 1.19 Å⁻¹.", "The search can still miss a lower structure. In 91 settled defects of a random sample, twelve further random starting structures at each charge that they held lowered the least energy at some Fermi level by over 0.1 eV in 11, in r²SCAN's first supercell. The median of those falls was 0.4 eV (17% of the gap), and the largest 1.9 eV. Counting unstable charges too, 27 of 424 states fell by over 0.1 eV. This record's values include no such further random structures.", "At a charge of −1 and −2, the stage with random starts replaced the search's earlier state, for a gain of under 0.5 eV. That earlier state may not have gone on to any larger supercell or hybrid, where it could be the lower. ", "To scale any error here, 0.1 eV is 7.1% of this crystal's gap in HSE06. The tests and other runs of ours that the methods' notes cite mostly used earlier builds of the programs."], "on r²SCAN+rVV10": ["Aligned by the mean electrostatic potential, HSE06's valence-band top lies 0.21 eV below r²SCAN+rVV10's, and its conduction-band bottom 0.12 eV above r²SCAN+rVV10's, whose gap is 1.09 eV with the supercell's settings. Unless it is said below, a deep level stays put while those edges move, so its depth changes by that edge's shift.", "With r²SCAN+rVV10, VASP also relaxed the states that are stable or nearly so in a larger supercell, of 120 atoms whose images lie 16.7 Å apart, and corrected them likewise. That changed their energies by −0.05 eV at 0, +0.11 eV at −1 and +0.23 eV at −2. In that cell they and the perfect crystal were last relaxed with four k-points in place of one, which by itself changed their energies by up to 0.01 eV, except that a state with a trapped or a widely spread carrier kept one, and takes that change from a state without it. The results include those changes, while the structures and the relaxation that follows a capture are the first cell's. Any other charge takes the change of the nearest one that was repeated. Counting from the valence-band top, the first cell alone gave (0/−2) at 1.10 eV. A still larger cell might move (0/−2) by up to as much again, either way.", "The level (0/−2) takes more than one electron at once (negative U), and there the charge −1 lies 0.38 eV higher.", "At a charge of −2, it has 3 Se at 1.93 to 2.01 Å, where Sb had 6 Se at 2.67 to 3.23 Å (of which 3 Se are now 3.70 to 4.75 Å away), and lies 1.8 Å off the site, and 2 Sb atoms have moved 1.0 Å off their sites. At a charge of 0, it has 3 Se at 1.96 Å, where Sb had 6 Se at 2.67 to 3.23 Å (of which 3 Se are now 3.94 to 4.11 Å away), and lies 1.3 Å off the site.", "The following capture's numbers are only for information, and aren't settled, since a carrier has a wide orbital, which so small a cell confines. At a charge of −2 the defect can capture a hole from the valence-band top, which frees 0.86 eV. The atoms then move, by 14.4 amu^½ Å in mass-weighted distance. Any error in HSE06's gap passes into these energies. This capture is at the level (−1/−2), 0.86 eV above the valence-band top and 0.55 eV below the conduction-band bottom. That isn't among the levels above, since the state at a charge of −1 misses being stable by 0.38 eV where it comes nearest. In that state, with one unpaired electron and 47% of the atoms' spin on two Sb, it has 3 Se at 1.95 to 1.99 Å, where Sb had 6 Se at 2.67 to 3.23 Å (of which 3 Se are now 3.74 to 4.69 Å away), and lies 1.7 Å off the site.", "The chemical potentials rest on energies at 0 K in r²SCAN+rVV10, by our DFT code, of the elements, the host and any competing phases, each relaxed within its symmetry and searched for lower magnetic states in small cells. Those phases were picked from lists of known and predicted crystals by earlier calculations and learned potentials' estimates, so one may have been missed. Unmeasured cells that seem to be only the host with a little of the guest weren't counted.", "The potentials depend on a compound of which our lists have no measured structure. If it isn't really so stable, the defect would usually cost less."], "on HSE06": ["Our DFT code then relaxed the perfect cell and three of the defect's structures in HSE06, on the same lattice but without dispersion forces. The perfect cell's atoms moved by up to 0.04 Å, which gained 0.14 eV, and the defect's structures were given the same moves beforehand. The valence-band top and the gap of 1.44 eV are HSE06's by our DFT code for the crystal's own cell, whose atoms were relaxed likewise, but on a k-mesh and with its symmetry kept. That widened the gap by 0.03 eV.", "At each structure's end our DFT code searched for a lower electronic state, with the net spin free. The atoms were held in that search, so it can miss a state that is lower only once they have moved. For the states that count it found none more than 0.03 eV lower.", "With r²SCAN+rVV10, VASP also relaxed the states that are stable or nearly so in a larger supercell, of 120 atoms whose images lie 16.7 Å apart, and corrected them likewise. That changed their energies by −0.05 eV at 0, +0.11 eV at −1 and +0.23 eV at −2. In that cell they and the perfect crystal were last relaxed with four k-points in place of one, which by itself changed their energies by up to 0.01 eV, except that a state with a trapped or a widely spread carrier kept one, and takes that change from a state without it. HSE06 wasn't run in that cell, and its energies at those charges are given the same changes. A still larger cell might move a level by up to as much again, either way. Any other charge takes the change of the nearest one that was repeated.", "As the Fermi level rises through the gap, the defect's charge goes from 0 to −2. (0/−2) lies 1.32 eV above the valence-band top and 0.12 eV below the conduction-band bottom. It takes more than one electron at once (negative U), and there the charge −1 lies 0.30 eV higher. No positive state was found to be stable in the gap.", "Counting from the valence-band top, the study from r²SCAN+rVV10's energies, in HSE06's gap of 1.41 eV on r²SCAN's structure, has (0/−2) at 1.24 eV.", "At a charge of −2, it has 3 Se at 1.91 to 2.02 Å, where Sb had 3 Se at 2.65 Å (of which 1 Se is now 3.70 Å away), and lies 1.8 Å off the site, and 2 Sb atoms have moved 1.0 Å off their sites. At a charge of 0, it has 3 Se at 1.96 Å, where Sb had 3 Se at 2.65 Å, and lies 1.3 Å off the site.", "The defect's own relaxation in HSE06 gained 0.02 eV at 0, 0.06 eV at −1 and 0.06 eV at −2.", "The following capture's numbers are only for information, and aren't settled, since one of its two states isn't counted as stable. At a charge of −2 the defect can capture a hole from the valence-band top, which frees 1.02 eV. The atoms then move, by 15.0 amu^½ Å in mass-weighted distance, and give 0.63 eV to phonons, so the emission peaks at 0.39 eV. Of that relaxation, 0.10 eV is the correction for the cell's size, mostly for the ions' polarisation beyond it. The motion and its forces are only those within the cell. By the forces that set off that motion, the phonons' mean energy is 10 meV, and so the Huang–Rhys factor is 66. That makes the band 0.18 eV wide at half its height in the cold, and 0.43 eV at 300 K. The two states' parabolas cross 0.06 eV up, which is the classical barrier to capture without light. Any error in HSE06's gap passes into these energies. This capture is at the level (−1/−2), 1.02 eV above the valence-band top and 0.42 eV below the conduction-band bottom. That isn't among the levels above, since the state at a charge of −1 misses being stable by 0.30 eV where it comes nearest. In that state, with one unpaired electron and 37% of the atoms' spin on one Sb, it has 3 Se at 1.93 to 1.96 Å, where Sb had 3 Se at 2.65 Å (of which 1 Se is now 3.75 Å away), and lies 1.7 Å off the site."], "on DD-RSH-CAM": ["Our DFT code then relaxed the perfect cell and three of the defect's structures in DD-RSH-CAM, on the same lattice but without dispersion forces. The perfect cell's atoms moved by up to 0.03 Å, which gained 0.07 eV, and the defect's structures were given the same moves beforehand. The valence-band top and the gap of 1.37 eV are DD-RSH-CAM's by our DFT code for the crystal's own cell, whose atoms were relaxed likewise, but on a k-mesh and with its symmetry kept. That widened the gap by 0.02 eV. DD-RSH-CAM's share of exact exchange falls from 100% at short range to 7% at long range, which is the inverse of the crystal's electronic permittivity, and is half way between at 0.4 Å.", "At each structure's end our DFT code searched for a lower electronic state, with the net spin free. The atoms were held in that search, so it can miss a state that is lower only once they have moved. For the states that count it found none more than 0.03 eV lower.", "With r²SCAN+rVV10, VASP also relaxed the states that are stable or nearly so in a larger supercell, of 120 atoms whose images lie 16.7 Å apart, and corrected them likewise. That changed their energies by −0.05 eV at 0, +0.11 eV at −1 and +0.23 eV at −2. In that cell they and the perfect crystal were last relaxed with four k-points in place of one, which by itself changed their energies by up to 0.01 eV, except that a state with a trapped or a widely spread carrier kept one, and takes that change from a state without it. DD-RSH-CAM wasn't run in that cell, and its energies at those charges are given the same changes. A still larger cell might move a level by up to as much again, either way. Any other charge takes the change of the nearest one that was repeated.", "As the Fermi level rises through the gap, the defect's charge goes from 0 to −2. (0/−2) lies 1.28 eV above the valence-band top and 0.09 eV below the conduction-band bottom. It takes more than one electron at once (negative U), and there the charge −1 lies 0.28 eV higher. No positive state was found to be stable in the gap.", "Counting from the valence-band top, the study from r²SCAN+rVV10's energies, in HSE06's gap of 1.4 eV, has (0/−2) at 1.24 eV. That puts (0/−2) 0.17 eV below HSE06's conduction-band bottom.", "At a charge of −2, it has 3 Se at 1.92 to 2.02 Å, where Sb had 5 Se at 2.65 to 3.23 Å (of which 3 Se are now 3.70 to 4.79 Å away), and lies 1.8 Å off the site, and 2 Sb atoms have moved 1.0 Å off their sites. At a charge of 0, it has 3 Se at 1.96 Å, where Sb had 5 Se at 2.65 to 3.23 Å (of which 2 Se are now 3.94 to 3.97 Å away), and lies 1.3 Å off the site.", "The defect's own relaxation in DD-RSH-CAM gained 0.01 eV at 0, 0.03 eV at −1 and 0.04 eV at −2.", "The following capture's numbers are only for information, and aren't settled, since one of its two states isn't counted as stable. At a charge of −2 the defect can capture a hole from the valence-band top, which frees 0.99 eV. The atoms then move, by 14.8 amu^½ Å in mass-weighted distance, and give 0.59 eV to phonons, so the emission peaks at 0.40 eV. Of that relaxation, 0.10 eV is the correction for the cell's size, mostly for the ions' polarisation beyond it. The motion and its forces are only those within the cell. By the forces that set off that motion, the phonons' mean energy is 9 meV, and so the Huang–Rhys factor is 68. That makes the band 0.17 eV wide at half its height in the cold, and 0.41 eV at 300 K. The two states' parabolas cross 0.07 eV up, which is the classical barrier to capture without light. Any error in DD-RSH-CAM's gap passes into these energies. This capture is at the level (−1/−2), 0.99 eV above the valence-band top and 0.38 eV below the conduction-band bottom. That isn't among the levels above, since the state at a charge of −1 misses being stable by 0.28 eV where it comes nearest. In that state, with one unpaired electron and 43% of the atoms' spin on two Sb, it has 3 Se at 1.94 to 1.98 Å, where Sb had 5 Se at 2.65 to 3.23 Å (of which 3 Se are now 3.74 to 4.70 Å away), and lies 1.7 Å off the site."]}, "run_times": ["HSE06 single point, with a search for lower states, in our DFT code, 2 runs (60 atoms): 309 to 485 s each on 8 vCPUs (AMD EPYC, Intel Xeon).", "HSE06 relaxation, with a search for lower states, in our DFT code, 4 runs (60 atoms): 399 to 680 s each on 8 vCPUs (AMD EPYC, Intel Xeon).", "HSE06 band edges of the host in our DFT code (20 atoms): 21 s on 16 vCPUs (AMD EPYC).", "HSE06 relaxation of the host's own cell in our DFT code (20 atoms): 90 s on 8 vCPUs (AMD EPYC).", "HSE06 band edges of the host in our DFT code (20 atoms): 42 s on 8 vCPUs (Intel Xeon).", "DD-RSH-CAM single point, with a search for lower states, in our DFT code, 2 runs (60 atoms): 479 to 686 s each on 8 vCPUs (AMD EPYC, Intel Xeon).", "DD-RSH-CAM relaxation, with a search for lower states, in our DFT code, 4 runs (60 atoms): 327 to 5,491 s each on 8 vCPUs (AMD EPYC, Intel Xeon).", "DD-RSH-CAM band edges of the host in our DFT code (20 atoms): 33 s on 16 vCPUs (AMD EPYC).", "DD-RSH-CAM relaxation of the host's own cell in our DFT code (20 atoms): 147 s on 8 vCPUs (AMD EPYC).", "DD-RSH-CAM band edges of the host in our DFT code (20 atoms): 92 s on 8 vCPUs (AMD EPYC).", "HSE06 single point of a reference in our DFT code, 2 runs (2 to 12 atoms): 18 s each on 8 vCPUs (AMD EPYC).", "r²SCAN+rVV10 single point, with a search for lower states, in our DFT code, 3 runs (60 atoms): 101 to 179 s each on 8 vCPUs (Intel Xeon).", "r²SCAN+rVV10 single point of a reference in our DFT code, 2 runs (2 to 12 atoms): 3 to 10 s each on 8 vCPUs (AMD EPYC)."]}